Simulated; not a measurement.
{"formula": "VMoO2", "space_group": "Pc", "property": "core-level binding energy in X-ray photoemission", "of": {"line": "V 2p3/2"}, "method": {"name": "r²SCAN+U (U = 1 eV on V and 2.7 eV on Mo) without the valence electrons' spin–orbit coupling, with a core electron taken out of one atom in a supercell of 96 atoms, and the valence electrons relaxed (ΔSCF)", "program": "our DFT code", "known_error": "We have set no line with a U against a measurement. Without one, r²SCAN's own energies in crystals with a gap were usually too high, by up to 1.3 eV for a 1s line and 3.8 for others."}, "notes": ["The spins were started in the crystal's antiferromagnetic order. The calculated moment on V, if it is real, would split the line into a multiplet. The hole's spin is lined up with it in the cheaper way, and only that one energy is given. Whether the hole leaves its atom in the same spin state isn't checked.", "Counted from the valence band's top, an energy tells as much of that top as of the atom's charge, and a spectrum that is counted from the Fermi level would lie higher.", "The energies are the calculation's own, with no measured line to set their scale. In the supercell, our DFT code's search for a lower state of the electrons was off. Satellites, vibrations and surfaces are left out.", "The remaining notes are on the crystal's structure and ground state.", "In r²SCAN+U, our DFT code puts Mo₂O₃, of which our lists have no measured sample, 0.2 eV per Mo below a mixture of Mo and MoO₂, with the metal at its fitted energy. VASP, whose U acts on other orbitals, puts it 0.1 eV above. So the energy of a reaction in which trivalent Mo changes its valence is unsure by a few tenths of an eV per Mo, which can bear on the energy above the hull.", "The gap in r²SCAN+U may be too narrow, but a U on Mo or W can also open a gap in a crystal that is really a metal.", "r²SCAN+U can choose the wrong magnetic order, or give one to a crystal that really has none.", "With a U, an order of the d orbitals can distort a crystal far more than it really does."], "caution": "Some of these results are doubtful; see the notes after them.", "values": {"binding_energy_from_the_valence_band_top_eV": null, "counted_from": "the valence band's top"}, "structure": {"cell": {"a": 6.547, "b": 3.053, "c": 5.258, "beta": 106.36}, "sites": [["V", "2a", 0, 0.2474, 0], ["Mo", "2a", 0.4992, 0.2992, 0.5022], ["O", "2a", 0.162, 0.2367, 0.3845], ["O", "2a", 0.837, 0.2738, 0.6134]], "relaxed_in": "r²SCAN+U (U = 1 eV on V and 2.7 eV on Mo)", "starting_structure": "a calculated one from the Alexandria database"}, "ground_state": {"method": "r²SCAN+U", "program": "our DFT code", "energy_above_hull_meV_per_atom": 243, "magnetic_order": "antiferromagnetic"}, "notes_on_the_results": {"notes": ["The hole leaves the supercell charged, and the permittivity with which that is corrected for couldn't be calculated. So the energies are too low, by up to about 1.5 eV in a supercell of the usual size, and aren't counted as this crystal's values. The range over the sites needs no such correction.", "These are the figures that aren't counted. V 514.33 eV.", "The energies include +0.07 eV, by which a finer search of the k-points moves their zero in the ground state's own functional.", "Our DFT code warns that with the hole the electrons may not have ended in the intended state or in the lowest, so that energy is less sure.", "The remaining notes are on the crystal's structure and ground state.", "The crystal's relaxation began in space group R-3m with 4 atoms in the primitive cell, and didn't keep that symmetry.", "The lowest calculated mixture of competing phases rests on the fitted energy of Mo, with which that metal's compounds are usually off by 0.1 eV for each of its atoms, and seldom by over 0.3. Alloys and other metal-rich compounds of Mo are left out in r²SCAN+U, and one of them might lower the mixture.", "A U works against bonds between atoms of Mo or W, and favours moments in their place: in our tests with r²SCAN, it removed the pairs of MoO₂'s measured structure, and took the real La₂Mo₂O₇ from 9 to 67 meV per atom above the hull. Here such atoms have moments and lie near enough to bond, so those moments, the structure and any gap may be false, and the crystal may seem more stable than it is."]}, "run_times": {"this_property": ["Our DFT code, r²SCAN+U single point (16 atoms, 48 k-points, spin-polarised): 24 s on 4 vCPUs (AMD EPYC).", "Our DFT code, r²SCAN+U single point (16 atoms, 120 k-points, spin-polarised): 16 s on 16 vCPUs (AMD EPYC).", "Our DFT code, PBEsol+U DFPT permittivity and Born charges with their ground state, unfinished (16 atoms, 160 k-points, spin-polarised): 5.0 h on 16 vCPUs (AMD EPYC).", "Our DFT code, r²SCAN+U ΔSCF core-level binding energy from a ground state and a core-hole run (96 atoms, 8 k-points, spin-polarised): 15 min on 16 vCPUs (AMD EPYC).", "Our DFT code, r²SCAN single point (16 atoms, 48 k-points, spin-polarised): 64 s on 4 vCPUs (AMD EPYC).", "Our DFT code, r²SCAN ΔSCF core-level binding energy from a ground state and a core-hole run (64 atoms, 30 k-points, spin-polarised): 13 min on 16 vCPUs (AMD EPYC).", "Together these used 88 vCPU-hours."]}}